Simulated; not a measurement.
{"formula": "MgAl2H8", "space_group": "P-3m1", "property": "Bader charges", "method": {"name": "r²SCAN+rVV10, with Bader's analysis of the density", "program": "our DFT code", "known_error": "In our tests on over 100 crystals, our DFT code's and VASP's mean charges of an element differed by 0.01 e in the median, and by about 0.3 e at most, in perchlorates, where our DFT code's match a calculation with all the electrons."}, "notes": ["Sites are numbered by element in the order of the structure's list, and are given only where an element's atoms differ by 0.05 e or more.", "A Bader charge is not an oxidation state: in a salt it's usually smaller, and in an alloy it also counts how the atoms share the space.", "Our own script averages the atoms' charges, and gives any maximum of the density on a bond between two like atoms of a non-metal or metalloid to those atoms.", "The remaining notes are on the crystal's structure and ground state.", "The gap in r²SCAN+rVV10 is typically 20 to 30% too narrow, by our tests."], "values": {"mean_charges_e": {"Mg": 1.69, "Al": 2.31, "H": -0.79}, "charges_of_unlike_sites_e": {"H1": -0.75, "H2": -0.8}, "mean_basin_volumes_Å3": {"Mg": 5.9, "Al": 5.9, "H": 14.4}}, "structure": {"cell": {"a": 5.203, "c": 5.719}, "sites": [["Mg", "1a", 0, 0, 0], ["Al", "2d", "1/3", "2/3", 0.3024], ["H", "2d", "1/3", "2/3", 0.582], ["H", "6i", 0.1675, 0.8325, 0.1959]], "relaxed_in": "r²SCAN+rVV10", "starting_structure": "a calculated one from the Materials Project"}, "ground_state": {"method": "r²SCAN+rVV10", "program": "our DFT code", "energy_above_hull_meV_per_atom": 56, "magnetic_order": "none"}, "run_times": {"this_property": ["Our DFT code, r²SCAN+rVV10 single point with Bader charges (11 atoms, 336 k-points): 9 s on 4 vCPUs (AMD EPYC)."]}}